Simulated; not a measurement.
{"formula": "Lu2Co3Si5", "space_group": "C2/c", "property": "relaxed structure and formation energy", "method": {"name": "r²SCAN", "program": "dft", "known_error": "On magnetic metals in our tests, it missed measured formation enthalpies by 0.08 eV per atom and volumes by 2% on average. Its competing phases and elements may have used any of our builds. Put on one zero, their energies agreed within 0.13 meV per atom in nine of ten, but about one magnetic run in fifty ended in another state."}, "notes": ["A learned potential took the relaxation's first steps, and DFT finished it. No distortion of lower symmetry was looked for, except any that an order of spins or orbitals brings, so the crystal may be unstable against one.", "The hull is built from a list of measured and predicted phases of these elements, in the same method. Most of those were relaxed by a learned potential and then loosely by DFT, which in a few left the potential's cell as it was.", "In our tests the cohesive energies of 22 transition metals missed by 0.4 eV per atom on average, and a compound carries its elements' errors in proportion.", "The states at the Fermi level are averaged over about 0.1 eV.", "A label such as Co1 counts that element's sites, in the structure's order.", "The formation energy is relative to hcp Lu (ferromagnetic in r²SCAN, unlike the real metal; the moments lower that metal by about 25 meV per Lu atom), ferromagnetic fcc Co (lower in r²SCAN than its usual form) and diamond Si.", "r²SCAN puts the magnetic metals Cr, Fe and Co too low in energy beside many of their compounds, so one that has been made can seem unstable, most of all where that element is among its competing phases. In our tests, the formation energies of CoSb, Co₂P, Zr₂Co, HfCo₂, FeGe, FeSi and Cr₃Si lay about 0.1 to 0.2 eV per atom above measured ones, but those of Pt's alloys with Cr or Fe (CrPt₃, FePt, FePt₃ and Fe₃Pt) lay about as far below.", "r²SCAN can give a metal moments that are too large, or that the real one lacks, and can choose the wrong order."], "caution": "Some of these results are doubtful; see the notes after them.", "values": {"formation_energy_eV_per_atom": -0.696, "energy_above_hull_meV_per_atom": 0, "cohesive_energy_eV_per_atom": 5.31, "band_gap_eV": 0.0, "states_at_fermi_level_per_eV_per_atom": 0.35, "unenhanced_sommerfeld_coefficient_mJ_per_K2_per_mol_of_atoms": 0.83, "density_g_per_cm3": 7.87, "volume_Å3_per_atom": 14.08, "magnetic_order": "ferromagnetic", "kind_of_order_is_decided_in_this_method": false, "net_moment_μB_per_formula_unit": 0.57, "dimensions_of_bonding": 3, "is_polar": false, "nearest_neighbours_Å": {"Co–Si": 2.22, "Lu–Si": 2.81}, "neighbours": {"Lu": "10 Si at 2.81 to 3.10 Å and 5 Co at 2.89 to 3.16 Å", "Co1": "6 Si (2 at 2.30, 3 at 2.35 and 1 at 2.61 Å), 2 Co at 2.70 Å and 2 Lu at 3.16 Å", "Co2": "5 Si at 2.22 to 2.33 Å, 4 Lu at 2.89 to 3.08 Å and 1 Co at 2.93 Å", "Si1": "4 Co (2 at 2.25 and 2 at 2.29 Å), 3 Si (2 at 2.72 and 1 at 2.91 Å) and 4 Lu (2 at 2.86 and 2 at 3.10 Å)", "Si2": "3 Co (2 at 2.33 and 1 at 2.61 Å), 4 Si (2 at 2.48 and 2 at 2.71 Å) and 4 Lu (2 at 2.91 and 2 at 3.05 Å) [1 more Si at 2.91 Å]", "Si3": "3 Co (2 at 2.22 and 1 at 2.35 Å), 4 Si (2 at 2.46 and 2 at 2.71 Å) and 4 Lu (2 at 2.91 and 2 at 3.10 Å)", "Si4": "3 Co (1 at 2.24, 1 at 2.30 and 1 at 2.35 Å), 2 Si at 2.46 and 2.48 Å and 4 Lu at 2.81 to 3.04 Å"}, "shortest_distances_of_other_pairs_Å": {"Lu–Lu": 3.7}, "lowest_mixture_of_other_formulas": [{"formula": "LuCoSi2", "space_group": "P6_3/mmc", "share_of_atoms": 0.6, "formation_energy_eV_per_atom": -0.737, "structure_is_from": "our own calculations"}, {"formula": "LuCo2Si2", "space_group": "I4/mmm", "share_of_atoms": 0.25, "formation_energy_eV_per_atom": -0.751, "structure_is_by_analogy": true}, {"formula": "CoSi2", "space_group": "Fm-3m", "share_of_atoms": 0.15, "formation_energy_eV_per_atom": -0.401, "structure_is_from": "the Materials Project"}], "energy_above_that_mixture_meV_per_atom": -6}, "structure": {"cell": {"a": 10.533, "b": 11.246, "c": 5.4, "beta": 118.3}, "sites": [["Lu", "8f", 0.2327, 0.1374, 0.2354], ["Co", "4e", 0, 0.5034, 0.25], ["Co", "8f", 0.098, 0.139, 0.6274], ["Si", "4e", 0, 0.0128, 0.25], ["Si", "4e", 0, 0.2712, 0.25], ["Si", "4e", 0, 0.7126, 0.25], ["Si", "8f", 0.1654, 0.402, 0.1668]], "relaxed_in": "r²SCAN", "before_relaxation": {"source": "a calculated one from the Materials Project", "space_group": "Ibam", "cell": {"a": 9.529, "b": 11.092, "c": 5.481}, "sites": [["Lu", "8j", 0.2346, 0.3664, 0], ["Co", "4a", 0, 0, 0.25], ["Co", "8j", 0.1128, 0.6369, 0], ["Si", "4b", 0.5, 0, 0.25], ["Si", "8g", 0, 0.2295, 0.25], ["Si", "8j", 0.1576, 0.1019, 0]]}}, "notes_on_the_results": {"notes": ["The crystal's relaxation began in space group Ibam with 20 atoms in the primitive cell, and didn't keep that symmetry.", "Another structure of this formula, one from the Materials Project in space group Ibam, lies 8 meV per atom above the crystal.", "The relaxed crystal is itself among the listed phases, one from the Materials Project, and the Materials Project or the COD lists a sample in that entry's space group, which needn't be the relaxed crystal's.", "The magnetic order is undecided, since an order that lay near or below parallel spins in rougher runs has no final run on this structure."]}, "run_times": {"relaxation_and_ground_state": ["The learned potential PET-OMat, first guess at the structure, which DFT may not use (20 atoms): 15 s on 4 vCPUs (AMD EPYC).", "r²SCAN single point, 2 runs (20 atoms): 23 s (45 k-points, spin-polarised) and 39 s (144 k-points, light settings) on 4 vCPUs (Intel Xeon).", "r²SCAN single point, 16 runs: from 17 s (20 atoms, 144 k-points, spin-polarised, light settings) to 4.0 min (80 atoms, 96 k-points, spin-polarised) on 16 vCPUs, summing to 18 min.", "r²SCAN relaxation, 7 runs: from 11 s (20 atoms, 144 k-points, 6 steps) to 6.3 min (40 atoms, 192 k-points, spin-polarised, 2 steps) on 16 vCPUs, summing to 19 min.", "r²SCAN single point, 2 runs (spin-polarised, light settings): 2.3 min (20 atoms, 144 k-points) and 3.3 min (40 atoms, 72 k-points) on 16 vCPUs.", "r²SCAN single point with band energies (20 atoms, 378 k-points, bands at 454 k-points, spin-polarised): 2.8 min on 16 vCPUs (Intel Xeon).", "Together these used 12 vCPU-hours."]}}